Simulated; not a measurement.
{"formula": "VMoP2", "space_group": "P-3m1", "property": "optical response and colour of a metal", "method": {"name": "r²SCAN", "program": "dft", "known_error": "In our tests on 21 metals, its reflectance near 633 nm missed the measured one by 4 percentage points in the median, but by 19 to 28 in copper, TiN and AuAl₂, and in an earlier test by 38 in VN."}, "notes": ["The spectrum is that of independent particles, without local fields or spin–orbit coupling. The free electrons' damping isn't calculated, but taken as 0.1 eV. The transitions between bands are smeared by 0.1 eV, and their lifetimes, which would smooth peaks and dips, are left out.", "A reflectance is a flat surface's at normal incidence, and the colour is that of its mirror reflection in daylight. They and ε are means over polarisations. The film is free-standing and has that mean ε, and the sunlight is AM1.5G. The sphere is far smaller than the wavelength, and a value for a range is a mean over photon energy. The dip is the lowest clear local minimum from 390 to 750 nm, and its place is only rough.", "The lowest plasmon is taken as the first energy at which ε₁ rises through zero with an ε₂ under 2, or under 5 if that zero is sharp. The strongest peak of energy loss can lie far higher. Over 8 eV ε₁ often grazes zero, so the plasmon can be many eV wide, and another zero could have counted. Its energy hasn't been tested against measurement."], "values": {"unscreened_plasma_energy_of_free_electrons_eV": 4.01, "least_unscreened_plasma_energy_over_polarisations_eV": 3.63, "polarisation_of_plasmon_and_onset": "along c", "lowest_plasmon_eV": 22.24, "interband_onset_eV": null, "reflectance_percent": {"450 nm": 47, "550 nm": 53, "633 nm": 55, "650 nm": 55}, "permittivity_at_633_nm": {"ε1": 2.3, "ε2": 23}, "dip_in_reflectance": {"wavelength_nm": 460, "reflectance_percent": 47}, "interband_ε2": {"0.5 eV": 34, "0.75 eV": 45, "1 eV": 40, "1.25 eV": 28, "1.5 eV": 27, "2 eV": 23, "3 eV": 18, "5 eV": 13}, "colour_CIELAB": {"L*": 77, "a*": 1, "b*": 5, "C*": 5}, "sunlight_absorbed_by_an_opaque_piece_percent": 44, "daylight_through_a_10_nm_film_percent": 22, "width_of_hyperbolic_range_eV": 0.0, "absorption_of_a_small_sphere_in_water_um2_per_um3": {"400 to 700 nm": 12, "700 to 1350 nm": 4.5}, "mean_interband_ε2_from_800_to_2500_nm": 35}, "structure": {"cell": {"a": 3.175, "c": 6.326}, "sites": [["V", "1a", 0, 0, 0], ["Mo", "1b", 0, 0, 0.5], ["P", "2d", "1/3", "2/3", 0.2409]], "relaxed_in": "r²SCAN", "starting_structure": "a calculated one from the Alexandria database"}, "ground_state": {"method": "r²SCAN", "program": "dft", "energy_above_hull_meV_per_atom": 25, "magnetic_order": "none"}, "notes_on_the_results": {"notes": ["The free electrons' plasma energy is 4.01 eV (3.6 across c and 4.7 along c). The plasmon is given for light polarised along c, where the crystal conducts best. That polarisation's ε₁ first rises through zero at 1.07 eV, but with an ε₂ of 28 that is too damped to count as a plasmon. The lowest zero that is sharp, or has little loss, is the plasmon at 22.24 eV.", "Up to 8 eV, the mean ε₂ of the transitions between bands has local peaks of 51 at 0.8 eV and 14 at 5.5 eV. For light polarised along c, the ε₂ of the transitions between bands is already over 1 at 0.3 eV, the lowest energy that is looked at, so no onset is given. A clear window, in which it stays under 1 just above the plasmon, is looked for only where the plasmon lies under 5 eV.", "At 633 nm, by axis, ε is 4.2 + 23i across c and −1.4 + 24i along c. Depending on the polarisation, it reflects 53% across c and 58% along c, a contrast of 5 points.", "Between 0.5 and 5 eV, a small sphere of it in water absorbs with its most prominent peak at 3.96 eV, where its cross-section for each volume is 36 μm² per μm³ and ε is 0.55 + 9.7i for the polarisation that absorbs most. The sphere's plasmon needs ε₁ near −3.5 and a small ε₂.", "From 0.48 eV to 0.98 eV, ε₁ is negative for one polarisation and positive for another, and that is the widest of several such stretches. But to count as hyperbolic it has to be larger in size than ε₂ in both, and no such range is 0.05 eV wide. Within that stretch it comes nearest at 0.56 eV, where ε is 15 + 34i across c and −28 + 62i along c.", "The remaining notes are on the crystal's structure and ground state.", "The crystal lies 25 meV per atom above another structure of this formula, one from our own calculations in space group P6_3/mmc."]}, "run_times": {"this_property": ["r²SCAN single point with independent-particle optics (4 atoms, 1,344 k-points, 48 bands, k·p interpolation between the k-points): 30 s on 4 vCPUs (AMD EPYC)."]}}